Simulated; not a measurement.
{"formula": "C8H6N3NaO2", "space_group": "C2/c", "property": "band gap under pressure", "method": {"name": "r²SCAN+rVV10, from cells of slightly less and more volume with the shape and atoms relaxed, at 0 K", "program": "dft", "known_error": "In our tests of r²SCAN on nine mostly stiff crystals without moments, the gap's dE/d ln V was on average 1.0 eV from the measured one and its dE/dP 7 meV per GPa, though a soft crystal's error per GPa can be many times that."}, "notes": ["Its molecules, chains or layers are only weakly bound to one another, so the modulus, and any slope per GPa, is rough.", "The remaining notes are on the crystal's structure and ground state.", "The gap in r²SCAN+rVV10 is typically 20 to 30% too narrow, by our tests."], "values": {"gap_slope_with_pressure_meV_per_GPa": -96.0, "gap_slope_with_log_volume_eV": 1.63, "least_direct_gap_slope_with_log_volume_eV": 1.41, "hydrostatic_bulk_modulus_GPa": 16.9}, "structure": {"cell": {"a": 11.94, "b": 4.624, "c": 28.603, "beta": 94.21}, "sites": [["Na", "8f", 0.1111, 0.2347, 0.0197], ["C", "8f", 0.0481, 0.0196, 0.185], ["C", "8f", 0.0941, 0.1491, 0.6506], ["C", "8f", 0.1198, 0.2062, 0.2103], ["C", "8f", 0.1552, 0.3036, 0.4559], ["C", "8f", 0.174, 0.1152, 0.4132], ["C", "8f", 0.2089, 0.127, 0.6433], ["C", "8f", 0.2178, 0.4412, 0.8311], ["C", "8f", 0.235, 0.2253, 0.2023], ["O", "8f", 0.0762, 0.2235, 0.4794], ["O", "8f", 0.2161, 0.4792, 0.964], ["N", "8f", 0.0472, 0.3512, 0.6199], ["N", "8f", 0.1262, 0.4508, 0.5953], ["N", "8f", 0.2243, 0.3204, 0.6089], ["H", "8f", 0.0401, -0.0065, 0.8085], ["H", "8f", 0.0881, 0.3444, 0.2369], ["H", "8f", 0.1028, 0.1517, 0.3877], ["H", "8f", 0.1298, 0.4271, 0.8381], ["H", "8f", 0.175, 0.1124, 0.9231], ["H", "8f", 0.2131, 0.1253, 0.7764]], "relaxed_in": "r²SCAN+rVV10", "starting_structure": "a measured one from the Crystallography Open Database"}, "ground_state": {"method": "r²SCAN+rVV10", "program": "dft", "energy_above_hull_meV_per_atom": 226, "band_gap_eV": 3.17, "magnetic_order": "none"}, "notes_on_the_results": {"notes": ["With 2% less and more volume (steps of 0.02 in ln V), and the shape and atoms relaxed, the pressure changes by +0.37 and −0.31 GPa, which is a bulk modulus of 16.9 GPa. Each 1% of volume changes a by 0.23%, b by 0.09% and c by 0.67%, and the angles too.", "The r²SCAN+rVV10 gap changes by −33 meV when squeezed and by +32 meV when stretched, so dE/d ln V is 1.63 eV and dE/dP is −96.0 meV per GPa.", "The least direct gap changes by −29 meV when squeezed and by +27 meV when stretched, so its dE/d ln V is 1.41 eV and its dE/dP is −83.3 meV per GPa.", "The remaining notes are on the crystal's structure and ground state.", "Its volume ends 6% smaller than in the measured structure from which it began. The calculation leaves out thermal and zero-point expansion."]}, "run_times": {"this_property": ["r²SCAN+rVV10 relaxation in a fixed cell, 9 runs (80 atoms, 60 k-points): from 35 s (1 step) to 4.6 min (10 steps) on 16 vCPUs, summing to 13 min.", "r²SCAN+rVV10 single point with band energies, 3 runs (80 atoms, 25 k-points, bands at 27 k-points): 17 to 44 s each on 16 vCPUs, summing to 78 s.", "Together these used 3.9 vCPU-hours."]}}